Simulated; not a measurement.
{"series": "surface segregation, as the dopant changes (crystal: Si; face: (001)-2×1; cover: none; top layers: with its top layer of Ge; where the dopant replaces only Si, whose outermost layer is the buried second one)", "what_changes": "the dopant", "about": "These values are gathered from the members' own records, and the series may have further members that aren't given here. A pair of members is compared in the methods that have both. The methods disagree on it if two put it in opposite orders, each by more than any stated margin, and it's otherwise too close to tell if one is within that margin. Signs are counted likewise. A percentage is null where the mean size is within the margin. Agreement between methods doesn't show that they're right.", "quantities": [{"quantity": "the segregation energy from a deep layer to the lowest site in the outermost layer of the atoms that it replaces, with any cover left in place, in eV", "methods_and_checks": ["Plane-wave PAW DFT on slabs in the DFT code, with no zero-point terms. The structures were relaxed with r²SCAN+rVV10, and any other method is a single point on those. This sort of step missed our check against measurements. Against 6 measured segregation enthalpies on Si(001) and Ge(001), r²SCAN+rVV10 was off by 0.29 eV on average (53% of their mean size), and too low in 4. On the same structures the error was 0.30 eV (53%) in HSE06-D3(BJ), 0.26 eV (47%) in rev-vdW-DF2, 0.28 eV (51%) in RPBE. Of 9 differences over 0.3 eV between those cases, r²SCAN+rVV10 had the right sign in 8, and was off by 0.39 eV (72%) on average. The references are all one laboratory's, from growth that may not have reached equilibrium, and no compound was checked. RPBE has no dispersion term, so can put a state that dispersion binds, as it does a large adsorbed molecule, far too high. The methods' agreement is therefore also counted without it. "], "members": [{"member": "Al", "note": "Its own record lists a doubt. The program warned of one of its states in HSE06-D3(BJ).", "r²SCAN+rVV10": -0.64, "HSE06-D3(BJ)": -0.76, "rev-vdW-DF2": -0.44, "RPBE": -0.44}, {"member": "As", "note": "Its own record lists a doubt. On a finer k-mesh, r²SCAN+rVV10 gives -0.47 eV. Its deep reference's carrier lies at the surface, so the value depends on that depth. The program warned of one of its states in HSE06-D3(BJ).", "r²SCAN+rVV10": -0.55, "HSE06-D3(BJ)": -0.6, "rev-vdW-DF2": -0.52, "RPBE": -0.58}, {"member": "Bi", "note": "Its own record lists a doubt. On a finer k-mesh, r²SCAN+rVV10 gives -0.84 eV. Its deep reference's carrier lies at the surface, so the value depends on that depth. The program warned of one of its states in HSE06-D3(BJ).", "r²SCAN+rVV10": -0.93, "HSE06-D3(BJ)": -0.89, "rev-vdW-DF2": -0.92, "RPBE": -0.97}, {"member": "C", "r²SCAN+rVV10": -0.09, "HSE06-D3(BJ)": -0.06, "rev-vdW-DF2": -0.11, "RPBE": -0.16}, {"member": "Ga", "note": "Its own record lists a doubt. The program warned of one of its states in HSE06-D3(BJ).", "r²SCAN+rVV10": -0.45, "HSE06-D3(BJ)": -0.62, "rev-vdW-DF2": -0.32, "RPBE": -0.31}, {"member": "Ge", "r²SCAN+rVV10": -0.05, "HSE06-D3(BJ)": -0.06, "rev-vdW-DF2": -0.1, "RPBE": -0.09}, {"member": "In", "note": "Its own record lists a doubt.", "r²SCAN+rVV10": -0.89, "HSE06-D3(BJ)": -0.91, "rev-vdW-DF2": -0.96, "RPBE": -1.0}, {"member": "N", "note": "Its own record lists a doubt.", "r²SCAN+rVV10": -1.02, "HSE06-D3(BJ)": -0.98, "rev-vdW-DF2": -1.13, "RPBE": -1.06}, {"member": "P", "note": "Its own record lists a doubt. On a finer k-mesh, r²SCAN+rVV10 gives -0.45 eV. Its deep reference's carrier lies at the surface, so the value depends on that depth. The program warned of one of its states in HSE06-D3(BJ).", "r²SCAN+rVV10": -0.53, "HSE06-D3(BJ)": -0.61, "rev-vdW-DF2": -0.49, "RPBE": -0.55}, {"member": "Pb", "r²SCAN+rVV10": -0.62, "HSE06-D3(BJ)": -0.53, "rev-vdW-DF2": -0.73, "RPBE": -0.72}, {"member": "S", "note": "Its own record lists a doubt. The program warned of one of its states in HSE06-D3(BJ).", "r²SCAN+rVV10": -1.68, "HSE06-D3(BJ)": -1.9, "rev-vdW-DF2": -1.49, "RPBE": -1.52}, {"member": "Sb", "note": "Its own record lists a doubt. On a finer k-mesh, r²SCAN+rVV10 gives -0.64 eV. Its deep reference's carrier lies at the surface, so the value depends on that depth. The program warned of one of its states in HSE06-D3(BJ).", "r²SCAN+rVV10": -0.73, "HSE06-D3(BJ)": -0.73, "rev-vdW-DF2": -0.7, "RPBE": -0.74}, {"member": "Sn", "r²SCAN+rVV10": -0.37, "HSE06-D3(BJ)": -0.34, "rev-vdW-DF2": -0.44, "RPBE": -0.42}, {"member": "Te", "note": "Its own record lists a doubt. The program warned of one of its states in HSE06-D3(BJ).", "r²SCAN+rVV10": -1.79, "HSE06-D3(BJ)": -1.93, "rev-vdW-DF2": -1.76, "RPBE": -1.82}], "agreement": {"margin": 0.03, "all methods but RPBE": {"on_each_member's_sign": {"agree": 14, "disagree": 0}, "on_each_pair's_order": {"agree": 75, "disagree": 8, "too_close_to_tell": 8}}, "all methods": {"on_each_member's_sign": {"agree": 14, "disagree": 0}, "on_each_pair's_order": {"agree": 75, "disagree": 8, "too_close_to_tell": 8}}, "HSE06-D3(BJ) against r²SCAN+rVV10": {"on_each_member's_sign": {"agree": 14, "disagree": 0}, "on_each_pair's_order": {"agree": 80, "disagree": 3, "too_close_to_tell": 8}, "mean_difference": -0.0414, "mean_absolute_difference_as_percent_of_the_mean_size": 10.1, "mean_absolute_difference_in_changes_between_members_as_percent_of_their_mean_size": 18.8}, "rev-vdW-DF2 against r²SCAN+rVV10": {"on_each_member's_sign": {"agree": 14, "disagree": 0}, "on_each_pair's_order": {"agree": 82, "disagree": 4, "too_close_to_tell": 5}, "mean_difference": 0.0164, "mean_absolute_difference_as_percent_of_the_mean_size": 10.5, "mean_absolute_difference_in_changes_between_members_as_percent_of_their_mean_size": 20.3}, "RPBE against r²SCAN+rVV10": {"on_each_member's_sign": {"agree": 14, "disagree": 0}, "on_each_pair's_order": {"agree": 83, "disagree": 3, "too_close_to_tell": 5}, "mean_difference": -0.00286, "mean_absolute_difference_as_percent_of_the_mean_size": 10.1, "mean_absolute_difference_in_changes_between_members_as_percent_of_their_mean_size": 17.8}}}, {"quantity": "the segregation energy from a deep layer to the lowest site in the second outermost layer of the atoms that it replaces, with any cover left in place, in eV", "methods_and_checks": ["Plane-wave PAW DFT on slabs in the DFT code, with no zero-point terms. The structures were relaxed with r²SCAN+rVV10, and any other method is a single point on those. This sort of step missed our check against measurements. Against 6 measured segregation enthalpies on Si(001) and Ge(001), r²SCAN+rVV10 was off by 0.29 eV on average (53% of their mean size), and too low in 4. On the same structures the error was 0.30 eV (53%) in HSE06-D3(BJ), 0.26 eV (47%) in rev-vdW-DF2, 0.28 eV (51%) in RPBE. Of 9 differences over 0.3 eV between those cases, r²SCAN+rVV10 had the right sign in 8, and was off by 0.39 eV (72%) on average. The references are all one laboratory's, from growth that may not have reached equilibrium, and no compound was checked. RPBE has no dispersion term, so can put a state that dispersion binds, as it does a large adsorbed molecule, far too high. The methods' agreement is therefore also counted without it. "], "members": [{"member": "Al", "note": "Its own record lists a doubt. The program warned of one of its states in HSE06-D3(BJ).", "r²SCAN+rVV10": -0.64, "HSE06-D3(BJ)": -0.72, "rev-vdW-DF2": -0.44, "RPBE": -0.45}, {"member": "As", "note": "Its own record lists a doubt. On a finer k-mesh, r²SCAN+rVV10 gives -0.28 eV. Its deep reference's carrier lies at the surface, so the value depends on that depth. The program warned of one of its states in HSE06-D3(BJ).", "r²SCAN+rVV10": -0.31, "HSE06-D3(BJ)": -0.31, "rev-vdW-DF2": -0.27, "RPBE": -0.26}, {"member": "Bi", "note": "Its own record lists a doubt. Its deep reference's carrier lies at the surface, so the value depends on that depth. The program warned of one of its states in HSE06-D3(BJ).", "r²SCAN+rVV10": -0.46, "HSE06-D3(BJ)": -0.41, "rev-vdW-DF2": -0.45, "RPBE": -0.46}, {"member": "C", "r²SCAN+rVV10": -0.64, "HSE06-D3(BJ)": -0.58, "rev-vdW-DF2": -0.6, "RPBE": -0.6}, {"member": "Ga", "note": "Its own record lists a doubt. The program warned of one of its states in HSE06-D3(BJ).", "r²SCAN+rVV10": -0.46, "HSE06-D3(BJ)": -0.57, "rev-vdW-DF2": -0.31, "RPBE": -0.31}, {"member": "Ge", "r²SCAN+rVV10": -0.02, "HSE06-D3(BJ)": -0.03, "rev-vdW-DF2": -0.04, "RPBE": -0.04}, {"member": "In", "note": "Its own record lists a doubt.", "r²SCAN+rVV10": -0.83, "HSE06-D3(BJ)": -0.79, "rev-vdW-DF2": -0.68, "RPBE": -0.64}, {"member": "N", "note": "Its own record lists a doubt. On a finer k-mesh, r²SCAN+rVV10 gives -1.24 eV. The program warned of one of its states in HSE06-D3(BJ).", "r²SCAN+rVV10": -1.18, "HSE06-D3(BJ)": -1.1, "rev-vdW-DF2": -1.21, "RPBE": -1.1}, {"member": "P", "note": "Its own record lists a doubt. On a finer k-mesh, r²SCAN+rVV10 gives -0.43 eV. Its deep reference's carrier lies at the surface, so the value depends on that depth. The program warned of one of its states in HSE06-D3(BJ).", "r²SCAN+rVV10": -0.45, "HSE06-D3(BJ)": -0.47, "rev-vdW-DF2": -0.4, "RPBE": -0.39}, {"member": "Pb", "r²SCAN+rVV10": -0.34, "HSE06-D3(BJ)": -0.31, "rev-vdW-DF2": -0.35, "RPBE": -0.36}, {"member": "S", "note": "Its own record lists a doubt. The program warned of one of its states in HSE06-D3(BJ).", "r²SCAN+rVV10": -1.19, "HSE06-D3(BJ)": -1.32, "rev-vdW-DF2": -0.92, "RPBE": -0.95}, {"member": "Sb", "note": "Its own record lists a doubt. Its deep reference's carrier lies at the surface, so the value depends on that depth. The program warned of one of its states in HSE06-D3(BJ).", "r²SCAN+rVV10": -0.35, "HSE06-D3(BJ)": -0.33, "rev-vdW-DF2": -0.34, "RPBE": -0.35}, {"member": "Sn", "r²SCAN+rVV10": -0.27, "HSE06-D3(BJ)": -0.25, "rev-vdW-DF2": -0.26, "RPBE": -0.27}, {"member": "Te", "note": "Its own record lists a doubt. The program warned of one of its states in HSE06-D3(BJ).", "r²SCAN+rVV10": -0.99, "HSE06-D3(BJ)": -1.09, "rev-vdW-DF2": -0.75, "RPBE": -0.84}], "agreement": {"margin": 0.03, "all methods but RPBE": {"on_each_member's_sign": {"agree": 13, "disagree": 0, "too_close_to_tell": 1}, "on_each_pair's_order": {"agree": 77, "disagree": 6, "too_close_to_tell": 8}}, "all methods": {"on_each_member's_sign": {"agree": 13, "disagree": 0, "too_close_to_tell": 1}, "on_each_pair's_order": {"agree": 76, "disagree": 7, "too_close_to_tell": 8}}, "HSE06-D3(BJ) against r²SCAN+rVV10": {"on_each_member's_sign": {"agree": 13, "disagree": 0, "too_close_to_tell": 1}, "on_each_pair's_order": {"agree": 81, "disagree": 0, "too_close_to_tell": 10}, "mean_difference": -0.0107, "mean_absolute_difference_as_percent_of_the_mean_size": 9.2, "mean_absolute_difference_in_changes_between_members_as_percent_of_their_mean_size": 19.4}, "rev-vdW-DF2 against r²SCAN+rVV10": {"on_each_member's_sign": {"agree": 13, "disagree": 0, "too_close_to_tell": 1}, "on_each_pair's_order": {"agree": 80, "disagree": 1, "too_close_to_tell": 10}, "mean_difference": 0.0793, "mean_absolute_difference_as_percent_of_the_mean_size": 15.1, "mean_absolute_difference_in_changes_between_members_as_percent_of_their_mean_size": 28.4}, "RPBE against r²SCAN+rVV10": {"on_each_member's_sign": {"agree": 13, "disagree": 0, "too_close_to_tell": 1}, "on_each_pair's_order": {"agree": 79, "disagree": 2, "too_close_to_tell": 10}, "mean_difference": 0.0793, "mean_absolute_difference_as_percent_of_the_mean_size": 14.6, "mean_absolute_difference_in_changes_between_members_as_percent_of_their_mean_size": 25.4}}}]}